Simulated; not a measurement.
{"formula": "Mn2VGa", "space_group": "Fm-3m", "property": "relaxed structure and ground state", "method": {"name": "rev-vdW-DF2", "program": "VASP 6.6.1", "in_general": "The crystal is relaxed with density functional theory in VASP, a plane-wave PAW code, using rev-vdW-DF2, a nonlocal van der Waals functional, with spin. DFT starts from a learned potential's guess (PET-MAD or PET-OMat) where that lies near the starting structure, and from the starting structure too where the guess goes far. A few collinear magnetic orders are tried wherever a moment survives, and the relaxation keeps the starting symmetry unless such an order lowers it. All this is at 0 K, for perfectly ordered crystals, without zero-point energy, spin–orbit coupling or a Hubbard U. VASP gives the energies, forces and stresses, and our own optimiser moves the atoms and the cell, with the stress corrected for the finite cutoff.", "caveats": ["This functional's exchange is a GGA's, which makes a magnetic insulator's gap far too narrow, or closes it. In our test rev-vdW-DF2 gave NiCl₂ 1.0 eV, where HSE06 gave 4.2."]}, "notes": ["This functional's exchange is a GGA's, which makes a magnetic insulator's gap far too narrow, or closes it. In our test rev-vdW-DF2 gave NiCl₂ 1.0 eV, where HSE06 gave 4.2."], "values": {"volume_Å3_per_atom": 12.04, "density_g_per_cm3": 7.95, "formation_energy_eV_per_atom": -0.237, "band_gap_eV": 0.0, "magnetic_order": "ferrimagnetic", "net_spin_moment_μB_per_formula_unit": 1.95, "largest_atomic_spin_moment_μB": 1.33}, "structure": {"cell": {"a": 5.775}, "sites": [["Mn", "8c", 0.25, 0.25, 0.25], ["V", "4a", 0, 0, 0], ["Ga", "4b", 0.5, 0.5, 0.5]], "relaxed_in": "rev-vdW-DF2", "starting_structure": "a calculated one from the Materials Project", "before_relaxation": {"space_group": "Fm-3m", "cell": {"a": 6.058}, "sites": [["Mn", "8c", 0.25, 0.25, 0.25], ["V", "4a", 0, 0, 0], ["Ga", "4b", 0.5, 0.5, 0.5]]}}, "notes_on_the_results": {"notes": ["Relaxed Mn₂VGa: space group Fm-3m, 4 atoms in the primitive cell, 12.04 Å³ per atom, 7.95 g/cm³", "Neighbours: Mn has 4 Ga at 2.50 Å, 4 V at 2.50 Å and 6 Mn at 2.89 Å. V has 8 Mn at 2.50 Å and 6 Ga at 2.89 Å. Ga has 8 Mn at 2.50 Å and 6 V at 2.89 Å.", "Formation energy: −0.237 eV per atom, from antiferromagnetic γ-Mn (space group I4/mmm, not its usual form), bcc V (space group Im-3m) and α-Ga (space group Cmce).", "Magnetism: ferrimagnetic, with a net moment of 1.95 μB per formula unit (μ₀M = 0.473 T). Spins are opposed in all of the Mn–V pairs at 2.50 Å and in none of the Mn–Mn pairs at 2.89 Å. The moments within atomic spheres, whose radii are about 0.4 of each atom's shortest bond and so grow with it, are Mn 1.33, V −0.68 μB.", "This is the lowest state found from 14 collinear starts. On the structure relaxed from parallel spins, rougher runs with fewer k-points give the states these energies in meV per Mn or V atom, by the share of pairs that are opposed: this order (all of Mn–V at 2.50 Å and none of Mn–Mn at 2.89 Å), 0; 3/4 of Mn–V at 2.50 Å and half of Mn–Mn at 2.89 Å (0.2 μB on V), +41; 2/3 of Mn–Mn at 2.89 Å (1.0 μB on Mn and no moment on V), +48. Some spins of a parallel start turned over by themselves, so there is no relaxed parallel state to compare with. The list leaves out further states, from +64 up.", "Band gap (rev-vdW-DF2): none, so it is a metal. The density of states at the Fermi level, averaged over about 0.1 eV, is 0.82 per eV per atom. Its spin polarisation is 92%, in favour of the minority spin."]}, "run_times": {"this_calculation": ["VASP, rev-vdW-DF2 single point, 16 runs: from 18 s (4 atoms, 5×5×5 k-mesh, spin-polarised, light settings) to 4.9 min (8 atoms, 256 k-points, spin-polarised, light settings) on 16 vCPUs, summing to 27 min.", "The learned potential PET-OMat, finite-difference Hessian to precondition DFT's relaxation, 4 runs: from 8 s (4 atoms) to 12 s (8 atoms) on 4 vCPUs (Intel Xeon), summing to 41 s.", "VASP, rev-vdW-DF2 relaxation, 4 runs (spin-polarised, 3 steps): from 83 s (4 atoms, 7×7×7 k-mesh) to 7.8 min (8 atoms, 490 k-points) on 16 vCPUs, summing to 16 min.", "VASP, rev-vdW-DF2 single point with band energies (4 atoms, 13×13×13 k-mesh, bands at 96 k-points, spin-polarised): 69 s on 16 vCPUs (AMD EPYC).", "Together these used 12 vCPU-hours."]}}